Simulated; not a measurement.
{"material": "In₂Se₃-oct on phosphorene", "family": "stacked monolayers of unlike semiconductors", "design": {"first": "phosphorene", "second": "In2Se3-oct"}, "what": "The band offsets of one monolayer on another. The barrier for an electron is the second sheet's conduction edge less the first's, and for a hole the first's valence edge less the second's. Where a sheet's two faces are of different elements, the one named last faces the other sheet. A polar sheet's free structure may be given either way up. No sheet's stability was tested. Structures are Cartesian, in Å.", "method": "Each free sheet is relaxed in r²SCAN+rVV10 within its structure type, after a rough relaxation in PBEsol. Its band edges against the vacuum are HSE06's, with r²SCAN's shift by spin–orbit coupling. A slightly strained common cell, relaxed in r²SCAN+rVV10, adds the dipole that joining makes. It stands for a twisted or incommensurate stack, on which the spacing and binding depend. The sheets' mixing of states and screening of each other are left out, as are excitons, and an alloy is one ordered cell. All is in VASP, without spin polarisation.", "check_against_measurements": {"summary": "No barrier for electrons was scored against a measurement in this family. Five between dichalcogenides of Mo, W or Pt were missed by 0.07 eV on average (Baranowski 2017, Li 2021, Catanzaro 2023, Zhao 2024, Zhang 2025). The one that was found for another sheet, from MoS₂ into BN, is converted from two measurements for holes that disagree (Xing 2020, Huberich 2026), and the calculation is 1.3 eV under their mean. The barrier for holes failed its check, mostly through doubtful measurements that it missed by up to 2.8 eV, as from WSe₂ into SnS₂ (Zribi 2019). It was 0.4 to 0.5 eV too small into BN from three dichalcogenides (Ulstrup 2019, Sushko 2020, Magorrian 2022), and 0.4 too large from MoSe₂ into PbI₂ (Xiao 2020). From WS₂ into GaS it is 0.97 eV, against 0.58 for stoichiometric GaS and 0.92 for a sulphur-poor film (Lu 2021). The least change below is a guess from those misses. No binding energy was checked.", "properties": {"barrier for electrons": {"bar": "unchecked", "least_change_taken_as_resolved": "0.6 eV"}}, "failed": {"barrier for holes": "an error in a change of 1.12 eV, against a bar of 0.35 and 1.07 for predicting no change, mostly through three doubtful measurements among nine"}}, "caution": "Some of these results are doubtful; see the notes after them.", "first": {"name": "phosphorene", "formula": "P", "structure_type": "puckered, like black phosphorus", "edges_against_the_facing_vacuum_eV": {"r2SCAN": {"valence": -5.189, "conduction": -4.121}, "HSE06": {"valence": -5.442, "conduction": -3.887}, "HSE06_with_spin_orbit_shift": {"valence": -5.441, "conduction": -3.887}}, "edges_in_this_cell's_zone": ["0.09 Å⁻¹ from Γ", "Γ"], "gap_eV": 1.554, "least_direct_gap_eV": 1.555, "vacuum_rise_from_far_to_facing_side_eV": 0.0, "before_relaxing": {"symbols": ["P", "P", "P", "P"], "cell": [[3.2956, 0.0, 0.0], [0.0, 4.5368, 0.0], [0.0, 0.0, 16.0972]], "positions": [[0.0, 0.362944, 9.0972], [1.6478, 1.905456, 9.0972], [1.6478, 2.631344, 7.0], [0.0, -0.362944, 7.0]]}, "relaxed": {"symbols": ["P", "P", "P", "P"], "cell": [[3.280529, 0.0, 0.0], [0.0, 4.582374, 0.0], [0.0, 0.0, 16.082284]], "positions": [[0.0, 0.414175, 9.082284], [1.640265, 1.877012, 9.082284], [1.640265, 2.705361, 7.0], [0.0, 4.168199, 7.0]]}}, "second": {"name": "In2Se3-oct", "formula": "In2Se3", "structure_type": "the polar α form, whose octahedral In is nearer the other sheet for oct, and whose tetrahedral In for tet", "edges_against_the_facing_vacuum_eV": {"r2SCAN": {"valence": -6.705, "conduction": -5.499}, "HSE06": {"valence": -6.989, "conduction": -5.432}, "HSE06_with_spin_orbit_shift": {"valence": -6.934, "conduction": -5.43}}, "edges_in_this_cell's_zone": ["Γ", "Γ"], "gap_eV": 1.504, "least_direct_gap_eV": 1.504, "vacuum_rise_from_far_to_facing_side_eV": 1.433, "before_relaxing": {"symbols": ["Se", "In", "Se", "In", "Se"], "cell": [[4.0348, 0.0, 0.0], [-2.0174, 3.494239, 0.0], [0.0, 0.0, 20.217328]], "positions": [[0.0, 0.0, 7.0], [0.0, 2.329493, 8.199109], [0.0, 2.329493, 10.819109], [2.0174, 1.164746, 12.018218], [0.0, 0.0, 13.217328]]}, "relaxed": {"symbols": ["Se", "In", "Se", "In", "Se"], "cell": [[4.032916, 0.0, 0.0], [-2.016458, 3.492607, 0.0], [0.0, 0.0, 20.744168]], "positions": [[0.0, 0.0, 7.0], [-0.0, 2.328405, 8.237844], [-0.0, 2.328405, 10.748834], [2.016458, 1.164202, 12.42927], [0.0, 0.0, 13.744168]]}}, "alignment": "type II, with electrons in In₂Se₃-oct and holes in phosphorene, 0.33 eV apart", "barriers_from_first_into_second_eV": {"electron": -1.219, "hole": 1.169}, "stack": {"principal_strains": [[0.0206, -0.0089], [0.0091, -0.0194]], "spacing_A": 3.415, "rigid_binding_meV_per_A2": 15.91, "rise_of_second_sheet_by_the_dipole_eV": 0.323, "before_relaxing": {"symbols": ["P", "P", "P", "P", "P", "P", "P", "P", "P", "P", "P", "P", "P", "P", "P", "P", "P", "P", "P", "P", "P", "P", "P", "P", "P", "P", "P", "P", "P", "P", "P", "P", "P", "P", "P", "P", "P", "P", "P", "P", "P", "P", "P", "P", "Se", "In", "Se", "In", "Se", "Se", "In", "Se", "In", "Se", "Se", "In", "Se", "In", "Se", "Se", "In", "Se", "In", "Se", "Se", "In", "Se", "In", "Se", "Se", "In", "Se", "In", "Se", "Se", "In", "Se", "In", "Se", "Se", "In", "Se", "In", "Se", "Se", "In", "Se", "In", "Se", "Se", "In", "Se", "In", "Se", "Se", "In", "Se", "In", "Se", "Se", "In", "Se", "In", "Se"], "cell": [[13.711717, 0.0, 0.0], [6.736306, 12.198471, 0.0], [0.0, 0.0, 26.174452]], "positions": [[18.261332, 9.679871, 9.082284], [4.319192, 7.508883, 9.082284], [4.888415, 6.907492, 7.0], [7.129296, 6.954407, 7.0], [12.641125, 10.788823, 9.082284], [12.410702, 8.617834, 9.082284], [12.979925, 8.016444, 7.0], [15.220806, 8.063359, 7.0], [15.790029, 7.461967, 9.082284], [15.559606, 5.290979, 9.082284], [16.128829, 4.689588, 7.0], [4.657993, 4.736503, 7.0], [10.169822, 8.570919, 9.082284], [9.939399, 6.399931, 9.082284], [10.508622, 5.79854, 7.0], [12.749503, 5.845455, 7.0], [13.318727, 5.244064, 9.082284], [13.088304, 3.073075, 9.082284], [13.657527, 2.471684, 7.0], [2.186691, 2.5186, 7.0], [7.698519, 6.353015, 9.082284], [7.468097, 4.182027, 9.082284], [8.037319, 3.580636, 7.0], [10.278201, 3.627551, 7.0], [10.847424, 3.02616, 9.082284], [10.617001, 0.855171, 9.082284], [11.186224, 0.253781, 7.0], [13.427105, 0.300696, 7.0], [5.227217, 4.135112, 9.082284], [4.996794, 1.964123, 9.082284], [5.566017, 1.362732, 7.0], [7.806898, 1.409648, 7.0], [8.376121, 0.808256, 9.082284], [14.882004, 10.835738, 9.082284], [15.451227, 10.234347, 7.0], [17.692108, 10.281263, 7.0], [2.755914, 1.917208, 9.082284], [9.261797, 11.94469, 9.082284], [9.83102, 11.343299, 7.0], [12.071901, 11.390214, 7.0], [7.020917, 11.897775, 9.082284], [6.790495, 9.726786, 9.082284], [7.359717, 9.125396, 7.0], [9.600598, 9.172311, 7.0], [17.350019, 10.335392, 19.174452], [4.800871, 8.302313, 17.936608], [4.800871, 8.302313, 15.425618], [16.227301, 8.302314, 13.745182], [17.350019, 10.335392, 12.430284], [10.49416, 10.335392, 19.174452], [11.656729, 8.302313, 17.936608], [11.656729, 8.302313, 15.425618], [9.371443, 8.302314, 13.745182], [10.49416, 10.335392, 12.430284], [13.942015, 8.302314, 19.174452], [15.104584, 6.269235, 17.936608], [15.104584, 6.269235, 15.425618], [12.819297, 6.269236, 13.745182], [13.942015, 8.302314, 12.430284], [7.086157, 8.302314, 19.174452], [8.248725, 6.269235, 17.936608], [8.248725, 6.269235, 15.425618], [5.963439, 6.269236, 13.745182], [7.086157, 8.302314, 12.430284], [10.534011, 6.269235, 19.174452], [11.69658, 4.236157, 17.936608], [11.69658, 4.236157, 15.425618], [9.411293, 4.236157, 13.745182], [10.534011, 6.269235, 12.430284], [13.981866, 4.236157, 19.174452], [1.432718, 2.203078, 17.936608], [1.432718, 2.203078, 15.425618], [12.859148, 2.203079, 13.745182], [13.981866, 4.236157, 12.430284], [3.678153, 6.269235, 19.174452], [4.840722, 4.236157, 17.936608], [4.840722, 4.236157, 15.425618], [2.555435, 4.236157, 13.745182], [3.678153, 6.269235, 12.430284], [7.126008, 4.236157, 19.174452], [8.288576, 2.203078, 17.936608], [8.288576, 2.203078, 15.425618], [6.00329, 2.203079, 13.745182], [7.126008, 4.236157, 12.430284], [10.573862, 2.203078, 19.174452], [11.736431, 0.17, 17.936608], [11.736431, 0.17, 15.425618], [9.451144, 0.17, 13.745182], [10.573862, 2.203078, 12.430284], [3.718004, 2.203078, 19.174452], [4.880572, 0.17, 17.936608], [4.880572, 0.17, 15.425618], [2.595286, 0.17, 13.745182], [3.718004, 2.203078, 12.430284], [7.165858, 0.17, 19.174452], [15.064733, 10.335392, 17.936608], [15.064733, 10.335392, 15.425618], [12.779446, 10.335392, 13.745182], [7.165858, 0.17, 12.430284], [0.31, 0.17, 19.174452], [8.208874, 10.335392, 17.936608], [8.208874, 10.335392, 15.425618], [5.923588, 10.335392, 13.745182], [0.31, 0.17, 12.430284]]}, "relaxed": {"symbols": ["P", "P", "P", "P", "P", "P", "P", "P", "P", "P", "P", "P", "P", "P", "P", "P", "P", "P", "P", "P", "P", "P", "P", "P", "P", "P", "P", "P", "P", "P", "P", "P", "P", "P", "P", "P", "P", "P", "P", "P", "P", "P", "P", "P", "Se", "In", "Se", "In", "Se", "Se", "In", "Se", "In", "Se", "Se", "In", "Se", "In", "Se", "Se", "In", "Se", "In", "Se", "Se", "In", "Se", "In", "Se", "Se", "In", "Se", "In", "Se", "Se", "In", "Se", "In", "Se", "Se", "In", "Se", "In", "Se", "Se", "In", "Se", "In", "Se", "Se", "In", "Se", "In", "Se", "Se", "In", "Se", "In", "Se", "Se", "In", "Se", "In", "Se"], "cell": [[13.711717, 0.0, 0.0], [6.736306, 12.198471, 0.0], [0.0, 0.0, 26.293699]], "positions": [[18.279367, 9.691999, 9.093401], [4.318868, 7.501167, 9.105469], [4.902029, 6.917337, 7.023936], [7.116824, 6.944881, 7.030386], [12.649174, 10.799479, 9.118687], [12.3922, 8.605894, 9.110835], [12.993796, 8.023263, 7.029206], [15.208322, 8.055608, 7.035126], [15.809065, 7.469029, 9.117998], [15.546151, 5.275086, 9.119227], [16.140348, 4.699044, 7.033021], [4.644608, 4.727905, 7.037205], [10.174918, 8.573918, 9.110146], [9.926438, 6.381935, 9.083388], [10.522368, 5.805276, 7.001627], [12.737146, 5.833262, 7.02779], [13.323964, 5.254551, 9.116742], [13.071886, 3.056639, 9.114242], [13.671701, 2.484453, 7.026272], [2.176128, 2.508175, 7.021592], [7.711916, 6.358026, 9.112434], [7.465385, 4.162987, 9.08938], [8.048898, 3.591485, 7.003387], [10.266002, 3.614752, 7.011342], [10.857285, 3.045204, 9.100669], [10.612271, 0.846205, 9.113493], [11.200536, 0.267472, 7.025359], [13.415564, 0.294289, 7.0], [5.244133, 4.145122, 9.120076], [4.985794, 1.951229, 9.116249], [5.578947, 1.370743, 7.03126], [7.79455, 1.400398, 7.023242], [8.394412, 0.82872, 9.109833], [14.871828, 10.831423, 9.12174], [15.463238, 10.245492, 7.034529], [17.678058, 10.277118, 7.01605], [2.761271, 1.931004, 9.105626], [9.241833, 11.937167, 9.11476], [9.843935, 11.349835, 7.034334], [12.05829, 11.378698, 7.033243], [7.025321, 11.912083, 9.080194], [6.781878, 9.721709, 9.09806], [7.375073, 9.13187, 7.021171], [9.587659, 9.161574, 7.028284], [17.359964, 10.332046, 19.292275], [4.782445, 8.307629, 18.045912], [4.804478, 8.300127, 15.532198], [16.236111, 8.298532, 13.847393], [17.336276, 10.341744, 12.521425], [10.504007, 10.332333, 19.293326], [11.639119, 8.308303, 18.04649], [11.662912, 8.300869, 15.534443], [9.382389, 8.303913, 13.851706], [10.4864, 10.337957, 12.514371], [13.951944, 8.299035, 19.293699], [15.085637, 6.274982, 18.046461], [15.110426, 6.267984, 15.533742], [12.835859, 6.27145, 13.852286], [13.937197, 8.307169, 12.514441], [7.095705, 8.298699, 19.2923], [8.231362, 6.274151, 18.045961], [8.255506, 6.268345, 15.534213], [5.970814, 6.271567, 13.85327], [7.074619, 8.302475, 12.517789], [10.544849, 6.265716, 19.292812], [11.678423, 4.241295, 18.045699], [11.702837, 4.235069, 15.532557], [9.422765, 4.23611, 13.856992], [10.530959, 6.275656, 12.529489], [13.991199, 4.232895, 19.292641], [1.41565, 2.209252, 18.045335], [1.44053, 2.201938, 15.533117], [12.870312, 2.200924, 13.858551], [13.974707, 4.2366, 12.524815], [3.687498, 6.266638, 19.292576], [4.821702, 4.241464, 18.04582], [4.847645, 4.235636, 15.53388], [2.567947, 4.236533, 13.854112], [3.664148, 6.267676, 12.5163], [7.135782, 4.232639, 19.292572], [8.269382, 2.208905, 18.045186], [8.294105, 2.20143, 15.531082], [6.014065, 2.194907, 13.855751], [7.112263, 4.244646, 12.532132], [10.582814, 2.199895, 19.291598], [11.719371, 0.17539, 18.045441], [11.743107, 0.16846, 15.533143], [9.456095, 0.16003, 13.854269], [10.560683, 2.202473, 12.5303], [3.727736, 2.199797, 19.293578], [4.861691, 0.175967, 18.046556], [4.886997, 0.167949, 15.533508], [2.611004, 0.161386, 13.854835], [3.713059, 2.208242, 12.52744], [7.175475, 0.167612, 19.292373], [15.045798, 10.34065, 18.046252], [15.070025, 10.333868, 15.534228], [12.789009, 10.32713, 13.848711], [7.150978, 0.169097, 12.518024], [0.320645, 0.166625, 19.292299], [8.191208, 10.340283, 18.046354], [8.21375, 10.332995, 15.533281], [5.932407, 10.326204, 13.850651], [0.305872, 0.175318, 12.531488]]}}, "notes_on_the_results": {"warnings": ["Whatever its alignment is said to be, the junction has next to no gap, by HSE06's or r²SCAN's edges or at the k-points of the strained stack. Electrons can then cross between the sheets, which the stack's coarse k-mesh counts badly, so the dipole, the barriers and the type of alignment are unreliable."]}, "run_times": ["r²SCAN+rVV10 relaxation of a free sheet in VASP, on 10×7 k-points (4 atoms): 327 s on 16 vCPUs (Intel Xeon).", "r²SCAN and HSE06 bands of a free sheet in VASP, on 14×10 k-points (4 atoms): 232 s on 16 vCPUs (AMD EPYC).", "r²SCAN bands of a free sheet with spin–orbit coupling in VASP, on 42×30 k-points (4 atoms): 852 s on 16 vCPUs (AMD EPYC).", "r²SCAN+rVV10 relaxation of a free sheet in VASP, on 8×8 k-points (5 atoms): 721 s on 16 vCPUs (AMD EPYC).", "r²SCAN and HSE06 bands of a free sheet in VASP, on 12×12 k-points (5 atoms): 525 s on 16 vCPUs (Intel Xeon).", "r²SCAN bands of a free sheet with spin–orbit coupling in VASP, on 24×24 k-points (5 atoms): 746 s on 16 vCPUs (AMD EPYC).", "r²SCAN+rVV10 search for the stack's spacing in VASP, on 2×2 k-points (104 atoms): 2,705 s on 60 vCPUs (AMD EPYC).", "r²SCAN+rVV10 relaxation of the stack in VASP, on 2×2 k-points (104 atoms): 3,101 s on 60 vCPUs (AMD EPYC).", "r²SCAN+rVV10 energy and dipole of the stack in VASP, on 2×2 k-points (104 atoms): 989 s on 60 vCPUs (Intel Xeon).", "r²SCAN+rVV10 energy and dipole of the stack's lower sheet in VASP, on 2×2 k-points (44 atoms): 448 s on 60 vCPUs (AMD EPYC).", "r²SCAN+rVV10 energy and dipole of the stack's upper sheet in VASP, on 2×2 k-points (60 atoms): 1,107 s on 60 vCPUs (AMD EPYC)."]}